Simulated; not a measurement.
{"formula": "LaAl2", "space_group": "P6_3/mmc", "property": "plasma frequency and Fermi velocity", "method": {"name": "r²SCAN", "program": "The DFT code and BoltzTraP2 26.3.1", "known_error": "In our tests on 28 metals, its plasma frequencies missed the measured ones by 13% in the median and were mostly too high, most of all in the magnets Fe and FeSn, at 1.7 and 2.6 times the measured."}, "notes": ["BoltzTraP2 interpolated the bands from 1122 irreducible k-points. The sums over the Fermi surface are at 300 K, without spin–orbit coupling. The plasma frequency is Drude's, unscreened. All electrons are taken to have one mean free path λ, which isn't calculated. Correlations that make electrons heavier are left out."], "structure": {"cell": {"a": 5.749, "c": 9.435}, "sites": [["La", "4f", "1/3", "2/3", 0.0694], ["Al", "2a", 0, 0, 0], ["Al", "6h", 0.8295, 0.659, 0.25]], "relaxed_in": "r²SCAN", "starting_structure": "a calculated one from the Alexandria database"}, "values": {"plasma_frequency_eV": 3.58, "rms_fermi_velocity_1e5_m_per_s": 3.82, "resistivity_times_mean_free_path_1e-16_ohm_m2": 16.1, "lowest_plasma_frequency_eV": 3.42, "highest_plasma_frequency_eV": 3.88, "resistivity_times_mean_free_path_along_best_axis_1e-16_ohm_m2": 14.3, "resistivity_times_mean_free_path_along_worst_axis_1e-16_ohm_m2": 17.2}, "ground_state": {"method": "r²SCAN", "program": "dft", "energy_above_hull_meV_per_atom": 21, "magnetic_order": "none"}, "notes_on_the_results": {"notes": ["The plasma frequency is 3.42 eV in the ab plane and 3.88 along c, with a root mean square of 3.58. On their own k-mesh, these sums have 0.75 states per eV and atom at the Fermi level.", "The resistivity times λ is 17.2 × 10⁻¹⁶ Ω m² in the ab plane and 14.3 along c, with a harmonic mean of 16.1.", "The remaining notes are on the crystal's structure and ground state.", "The crystal lies 21 meV per atom above another structure of this formula, one from the Materials Project in space group Fd-3m."]}, "run_times": {"this_property": ["r²SCAN single point with band energies (12 atoms, 245 k-points, bands at 30 k-points): 14 s on 4 vCPUs (AMD EPYC).", "r²SCAN single point with band energies, 8 runs (12 atoms, 245 k-points): from 9 s (bands at 76 k-points) to 24 s (bands at 1,122 k-points) on 16 vCPUs (AMD EPYC), summing to 1.9 min.", "BoltzTraP2, band interpolation and Boltzmann transport, 5 runs (12 atoms): from 2 s (5 bands, 30 irreducible k-points) to 15 s (6 bands, 1,122 irreducible k-points) on 4 vCPUs (AMD EPYC), summing to 28 s.", "Together these used 32 vCPU-minutes."]}}